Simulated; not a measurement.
{"formula": "Pb2RhF7", "space_group": "P2_1/c", "property": "refractive index and optical absorption", "method": {"name": "r²SCAN by independent particles, moved to HSE06's gap, without excitons, local fields, phonons or spin–orbit coupling", "program": "dft", "known_error": "In our tests on 54 crystals with direct gaps over 1.2 eV, it missed the refractive index measured below the gap by 3% on average, while Abbe numbers were about a quarter too high, and absorption near the edge was often only half the measured."}, "notes": ["If p, d or f levels of Pb form a band edge, spin–orbit coupling mixes them, which can brighten a weak or forbidden transition, though not one that parity forbids.", "If this gap lies between the filled and the empty d levels of Rh, excitations within that shell can absorb light far below it.", "The onsets share the error of HSE06's gap. In our tests on 13 compounds of Ru, Rh or Os without moments, to which it gave under 2.3 eV, HSE06's gap was always wider than the measured one, by 0.35 eV on average.", "In our tests on five halides of Tl or Pb, HSE06's gap with the coupling was 0.4 to 1.0 eV narrower than the measured one.", "Coordinates of k are in the reciprocal axes of the conventional cell.", "The remaining notes are on the crystal's structure and ground state.", "In our tests on compounds of Rh, Ir, Pd, Pt or Au with oxygen or a halogen, the gap in r²SCAN was typically 30 to 50% narrower than HSE06's, which may itself be too wide.", "With spin–orbit coupling a gap in r²SCAN is usually too narrow, so it needn't be nearer the real one than the gap without."], "caution": "Some of these results are doubtful; see the notes after them.", "values": {"refractive_index_at_long_wavelengths": 1.8, "electronic_permittivity": 3.25, "refractive_index_at_589_nm": 1.83, "refractive_index_at_589_nm_by_polarisation": {"along b": 1.82, "at 28° from c": 1.83, "at 29° from a": 1.84}, "birefringence_at_long_wavelengths": 0.017, "birefringence_at_589_nm": 0.018, "abbe_number": 37, "onset_of_direct_absorption_at_1_per_μm_eV": 4.09, "onset_above_band_gap_eV": 0.18, "onset_of_direct_absorption_at_10_per_μm_eV": 5.8, "direct_absorption_at_589_nm_per_μm": 0, "efficiency_of_an_ideal_solar_cell_0.5_μm_thick_by_direct_absorption_percent": 0.0}, "structure": {"cell": {"a": 5.58, "b": 11.933, "c": 8.768, "beta": 90.79}, "sites": [["Pb", "4e", 0.2164, 0.2074, 0.05], ["Pb", "4e", 0.2335, 0.5544, 0.1527], ["Rh", "4e", 0.3048, 0.6319, 0.6811], ["F", "4e", 0.0064, 0.7218, 0.7184], ["F", "4e", 0.1059, 0.1045, 0.5079], ["F", "4e", 0.116, 0.0093, 0.1815], ["F", "4e", 0.2137, 0.6647, 0.4664], ["F", "4e", 0.3996, 0.0531, 0.8734], ["F", "4e", 0.4139, 0.5992, 0.8939], ["F", "4e", 0.49, 0.2313, 0.3165]], "relaxed_in": "r²SCAN", "starting_structure": "a measured one from the Crystallography Open Database"}, "ground_state": {"method": "r²SCAN", "program": "dft", "energy_above_hull_meV_per_atom": 0, "magnetic_order": "none"}, "notes_on_the_results": {"notes": ["Every transition is moved up by 1.63 eV, which makes the least direct gap 3.91 eV, as in HSE06. That is also its band gap.", "The transition across r²SCAN's least direct gap, at the zone-boundary point k = (0.5, 0, 0), is forbidden or nearly so: its Kane energy 2|p|²/m is under 0.01 eV. No transition at that point up to 3.0 eV higher has a mean Kane energy of 1 eV.", "The polarisations' onsets lie close together: their spread, from where one reaches 1 per μm to where all do, is 0.07 eV.", "Up to 11 eV, the mean ε₂, smoothed by 0.1 eV, has peaks of 0.54 at 4.4 eV, 1.6 at 6.4 eV and 6.0 at 9.0 eV.", "Spin–orbit coupling, which is left out, narrows the least direct gap by 0.12 eV, and may move the onsets by as much.", "The remaining notes are on the crystal's structure and ground state.", "The ground state's band edges weren't searched for again with spin–orbit coupling, so its gap with that may be too wide."]}, "run_times": {"this_property": ["HSE06 single point with band energies (40 atoms, 16 k-points, bands at 5 k-points): 46 s on 32 vCPUs (AMD EPYC).", "r²SCAN single point with independent-particle optics (40 atoms, 36 k-points, 18-point k-mesh for the optics, 331 bands, k·p interpolation between the k-points): 68 s on 16 vCPUs (AMD EPYC).", "r²SCAN single point with independent-particle optics (40 atoms, 36 k-points, 1 k-point for the optics, 78 empty bands): 31 s on 16 vCPUs (AMD EPYC).", "Together these used 51 vCPU-minutes."]}}